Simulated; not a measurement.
{"formula": "FePSe", "space_group": "P2_1/c", "property": "band gap under pressure", "method": {"name": "r²SCAN, from cells of slightly less and more volume with the shape and atoms relaxed, at 0 K", "program": "dft", "known_error": "In our tests of r²SCAN on nine mostly stiff crystals without moments, the gap's dE/d ln V was on average 1.0 eV from the measured one and its dE/dP 7 meV per GPa, though a soft crystal's error per GPa can be many times that."}, "notes": ["The remaining notes are on the crystal's structure and ground state.", "A crystal with this formula and space group has been made, but this one began from another, predicted structure, and needn't have the same arrangement of atoms.", "The gap in r²SCAN is typically 20 to 30% too narrow, by our tests."], "values": {"gap_slope_with_pressure_meV_per_GPa": 11.4, "gap_slope_with_log_volume_eV": -1.67, "least_direct_gap_slope_with_log_volume_eV": -1.82, "hydrostatic_bulk_modulus_GPa": 146}, "structure": {"cell": {"a": 5.763, "b": 5.688, "c": 5.766, "beta": 112.62}, "sites": [["Fe", "4e", 0.2159, 0.0103, 0.2088], ["P", "4e", 0.1481, 0.1393, 0.8312], ["Se", "4e", 0.3437, 0.6224, 0.1395]], "relaxed_in": "r²SCAN", "starting_structure": "a calculated one from the Open Quantum Materials Database"}, "ground_state": {"method": "r²SCAN", "program": "dft", "energy_above_hull_meV_per_atom": 3, "band_gap_eV": 1.2, "magnetic_order": "none"}, "notes_on_the_results": {"notes": ["With 2% less and more volume (steps of 0.02 in ln V), and the shape and atoms relaxed, the pressure changes by +3.05 and −2.78 GPa, which is a bulk modulus of 146 GPa. Each 1% of volume changes a by 0.35%, b by 0.30% and c by 0.30%, and the angles too.", "The r²SCAN gap changes by +34 meV when squeezed and by −32 meV when stretched, so dE/d ln V is −1.67 eV and dE/dP is 11.4 meV per GPa.", "The least direct gap changes by +37 meV when squeezed and by −36 meV when stretched, so its dE/d ln V is −1.82 eV and its dE/dP is 12.5 meV per GPa."]}, "run_times": {"this_property": ["r²SCAN relaxation in a fixed cell, 7 runs (12 atoms, 252 k-points): from 12 s (1 step) to 27 s (6 steps) on 16 vCPUs (AMD EPYC), summing to 2.3 min.", "r²SCAN single point with band energies, 2 runs (12 atoms, 48 k-points, bands at 97 k-points): 19 to 20 s each on 4 vCPUs (AMD EPYC).", "r²SCAN single point with band energies (12 atoms, 48 k-points, bands at 97 k-points): 8 s on 16 vCPUs (AMD EPYC).", "Together these used 42 vCPU-minutes."]}}